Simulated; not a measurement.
{"material": "amorphous Hf₆₇Zr₂₅Zn₈ oxide", "family": "optical oxide films and glasses", "design": {"base": "Hf", "second": "Zn", "second_percent": 8, "third": "Zr", "third_percent": 25, "fourth": null, "fourth_percent": 0}, "nominal_atomic_percent": {"Hf": 22.95, "O": 65.75, "Zn": 2.74, "Zr": 8.56}, "method": "One cell of this glass, which learned potentials quenched from the melt and DFT then relaxed. One cell's values scatter about the glass's. Springs kept the hot anions from pairing. So fast a quench leaves more disorder than a real glass has, and the composition may really crystallise or unmix. VASP then calculated the cells in r²SCAN+rVV10 at one k-point, without spin. A learned potential proposes how the ions follow a strain or a field, and directions in which it slides are pinned. That can leave one cell's modulus a fifth too high. The moduli are Voigt's averages, an upper bound. Neighbours are counted within 1.32 times the cation's usual distance to its three nearest anions, and their means are over the cations. The mean bond length averages each kind of bond's median. The formation energy is from the elements' crystals and molecules, with no correction. The electrons' responses are plain r²SCAN's. The spectrum is of independent electrons on a finer mesh, with the empty bands raised by HSE06's shift. Tauc's line is fitted where α is 30,000 to 200,000 per cm, and no gap is given where it ends well below the cells' lowest transitions. The index is at 633 nm, from ε∞ in a finite field, with that spectrum's dispersion.", "check_against_measurements": {"summary": "Against measurements on dense films and bulk glasses of oxides and oxynitrides, this method's mean error, and its root-mean-square error in a change, were: density 1% low and 5% (45 cases); Young's modulus 18% low and 21% (29 cases); index 1% high and 3% (34 cases); dielectric constant κ 3% low and 37% (76 cases); Tauc gap 13% low and 23% (31 cases, and 1 with no value). Over amorphous materials of all sorts, they were 1% high and 2% for 50 bond lengths, and 1% high and 13% for 53 coordination numbers. No formation energy or thermal conductivity was compared.", "properties": {"density": {"bar": "met", "least_change_taken_as_resolved": "12%"}, "Young's modulus": {"bar": "missed, with an error in a change of 21% (23% among films), against a bar of 11% and 64% for predicting no change", "least_change_taken_as_resolved": "26%"}, "refractive index": {"bar": "missed, with an error in a change of 4.1% among films, against a bar of 3.5% and 19% for predicting no change", "least_change_taken_as_resolved": "7%"}, "dielectric constant κ": {"bar": "missed, with an error in a change of 37% (45% among films), against a bar of 15% and 90% for predicting no change", "least_change_taken_as_resolved": "57%"}, "Tauc gap": {"bar": "missed, with an error in a change of 23%, against a bar of 9% and 39% for predicting no change", "least_change_taken_as_resolved": "26%"}, "mean bond length": {"bar": "missed, with an error in a change of 2.7% among films, against a bar of 2% and 22% for predicting no change", "least_change_taken_as_resolved": "4%"}, "mean coordination number": {"bar": "missed, with an error in a change of 13% (15% among films), against a bar of 10% and 69% for predicting no change", "least_change_taken_as_resolved": "17%"}}}, "atoms_in_the_cell": {"Hf": 23, "O": 65, "Zn": 3, "Zr": 8}, "density_g_per_cm3": 8.341, "youngs_modulus_gpa": 140.357, "mean_coordination": 6.294, "mean_bond_length_angstrom": 2.112, "formation_energy_ev_per_atom": -3.575, "static_dielectric_constant": 19.771, "refractive_index": 2.115, "tauc_gap_ev": 5.244, "bulk_modulus_gpa": 121.837, "shear_modulus_gpa": 53.653, "electronic_dielectric_constant": 4.339, "hse06_gap_between_levels_at_gamma_ev": 5.139, "failures": [], "structure_from_the_learned_potential": {"cubic_cell_side_angstrom": 10.684, "positions_angstrom": {"Hf": [[9.081, 9.196, 10.252], [10.647, 3.101, 8.472], [6.707, 6.955, 9.991], [2.645, 5.74, 0.78], [10.33, 2.719, 4.903], [5.21, 1.885, 2.541], [8.315, 0.759, 6.982], [0.032, 5.27, 2.721], [0.311, 9.149, 5.599], [0.976, 8.712, 1.288], [2.506, 7.395, 3.837], [8.839, 0.478, 2.742], [5.246, 5.982, 2.851], [3.417, 4.017, 7.842], [2.021, 8.593, 8.784], [7.286, 1.587, 10.563], [5.189, 1.109, 6.045], [5.158, 9.516, 8.516], [4.0, 1.401, 9.696], [8.157, 8.286, 7.223], [2.129, 0.986, 6.699], [5.057, 6.848, 6.55], [7.625, 4.106, 2.224]], "O": [[5.173, 10.672, 1.713], [9.74, 8.851, 1.614], [5.735, 0.756, 4.171], [0.852, 0.366, 5.037], [6.417, 10.163, 6.865], [7.642, 8.133, 0.587], [5.156, 8.203, 10.247], [0.133, 0.917, 2.339], [3.555, 4.896, 9.884], [5.873, 0.358, 9.665], [2.366, 10.086, 1.54], [8.472, 10.013, 8.511], [5.763, 3.822, 3.066], [7.414, 1.88, 2.257], [8.507, 0.206, 0.584], [5.403, 2.418, 0.508], [1.246, 9.914, 7.328], [2.329, 7.675, 10.653], [1.469, 5.56, 4.304], [3.801, 8.152, 7.613], [2.906, 5.187, 6.253], [6.288, 7.78, 8.101], [7.395, 4.537, 6.103], [8.041, 3.402, 0.402], [4.358, 6.65, 4.622], [3.272, 2.003, 3.265], [0.886, 3.344, 3.275], [7.271, 5.895, 3.437], [9.714, 7.202, 6.339], [6.867, 5.07, 9.378], [1.04, 7.08, 8.194], [6.89, 2.072, 6.458], [3.666, 9.143, 3.505], [6.006, 7.946, 2.606], [8.596, 7.466, 9.086], [5.064, 2.898, 8.645], [4.033, 2.833, 6.041], [9.146, 4.031, 3.583], [3.765, 7.119, 1.919], [10.164, 4.538, 5.877], [9.056, 5.643, 1.374], [9.129, 9.72, 6.089], [0.999, 4.545, 0.98], [10.659, 2.344, 10.27], [8.932, 1.326, 4.603], [1.555, 2.742, 5.674], [6.135, 5.609, 1.018], [3.402, 4.812, 2.545], [5.171, 5.162, 7.452], [0.396, 9.257, 10.056], [1.062, 8.971, 3.59], [9.667, 6.805, 3.675], [1.738, 7.704, 5.693], [3.368, 0.244, 5.329], [1.347, 4.481, 8.102], [1.258, 6.861, 2.122], [9.175, 4.385, 8.474], [10.144, 1.824, 6.972], [2.783, 1.976, 0.483], [7.943, 9.524, 3.405], [7.037, 7.235, 5.823], [2.379, 2.177, 8.403], [3.46, 10.016, 9.818], [7.991, 2.004, 8.708], [4.04, 0.433, 7.676]], "Zn": [[5.83, 9.629, 3.529], [5.321, 4.24, 10.444], [8.924, 4.947, 10.251]], "Zr": [[1.063, 2.403, 1.216], [0.949, 5.897, 6.59], [6.987, 3.753, 7.808], [8.126, 7.687, 2.507], [8.539, 5.793, 5.179], [4.178, 9.055, 1.134], [2.342, 0.067, 3.564], [2.778, 3.835, 4.433]]}}, "structure_relaxed_by_dft": {"cubic_cell_side_angstrom": 10.652, "positions_angstrom": {"Hf": [[9.039, 9.152, 10.206], [10.651, 3.069, 8.449], [6.668, 6.92, 9.931], [2.622, 5.721, 0.762], [10.32, 2.717, 4.894], [5.228, 1.858, 2.516], [8.287, 0.755, 6.956], [0.05, 5.255, 2.745], [0.251, 9.127, 5.562], [0.97, 8.698, 1.304], [2.501, 7.369, 3.843], [8.815, 0.461, 2.73], [5.232, 5.945, 2.835], [3.441, 4.044, 7.824], [1.976, 8.599, 8.779], [7.275, 1.568, 10.514], [5.147, 1.14, 6.049], [5.117, 9.483, 8.476], [3.979, 1.389, 9.66], [8.068, 8.25, 7.166], [2.054, 0.979, 6.704], [4.875, 6.76, 6.57], [7.617, 4.084, 2.217]], "O": [[5.195, 10.628, 1.689], [9.69, 8.789, 1.605], [5.693, 0.759, 4.178], [0.81, 0.394, 5.014], [6.355, 10.129, 6.819], [7.591, 8.103, 0.571], [5.12, 8.168, 10.211], [0.154, 0.875, 2.325], [3.569, 4.904, 9.826], [5.856, 0.351, 9.613], [2.394, 10.045, 1.554], [8.419, 9.969, 8.474], [5.738, 3.799, 3.056], [7.381, 1.86, 2.25], [8.478, 0.185, 0.586], [5.401, 2.403, 0.491], [1.174, 9.876, 7.301], [2.298, 7.656, 10.635], [1.591, 5.494, 4.342], [3.714, 8.167, 7.623], [3.037, 5.583, 6.566], [6.204, 7.736, 8.051], [7.459, 4.426, 6.036], [8.067, 3.367, 0.412], [4.33, 6.562, 4.588], [3.254, 1.98, 3.203], [0.905, 3.317, 3.258], [7.256, 5.864, 3.418], [9.672, 7.209, 6.329], [6.901, 5.024, 9.38], [0.945, 7.09, 8.236], [6.862, 2.053, 6.453], [3.669, 9.11, 3.557], [5.972, 7.92, 2.592], [8.53, 7.436, 9.031], [5.042, 2.859, 8.599], [4.065, 2.96, 5.943], [9.146, 3.994, 3.544], [3.734, 7.083, 1.933], [10.182, 4.56, 5.812], [9.049, 5.637, 1.386], [9.042, 9.695, 6.044], [0.975, 4.543, 0.966], [10.634, 2.301, 10.242], [8.906, 1.334, 4.569], [1.595, 2.776, 5.665], [6.137, 5.593, 1.014], [3.407, 4.748, 2.449], [5.282, 5.09, 7.444], [0.39, 9.282, 10.054], [1.037, 8.962, 3.564], [9.667, 6.787, 3.681], [1.685, 7.711, 5.663], [3.322, 0.32, 5.317], [1.36, 4.462, 8.048], [1.266, 6.833, 2.145], [9.188, 4.369, 8.421], [10.145, 1.805, 6.938], [2.784, 1.994, 0.475], [7.914, 9.488, 3.398], [6.979, 7.149, 5.803], [2.337, 2.185, 8.374], [3.433, 9.99, 9.792], [8.003, 1.987, 8.678], [3.982, 0.449, 7.648]], "Zn": [[5.811, 9.574, 3.585], [5.333, 4.221, 10.407], [8.914, 4.934, 10.211]], "Zr": [[1.064, 2.392, 1.215], [0.945, 5.929, 6.626], [7.011, 3.745, 7.766], [8.099, 7.647, 2.478], [8.502, 5.789, 5.164], [4.191, 9.01, 1.145], [2.315, 0.066, 3.564], [2.832, 3.745, 4.313]]}}, "run_times": ["melt and quench on the learned potential PET-MAD-S 1.6, 6 runs (99 to 102 atoms): 4,271 to 7,307 s each on 4 vCPUs (AMD EPYC, Intel Xeon).", "r²SCAN+rVV10 relaxation in VASP, 6 runs (99 to 102 atoms): 439 to 1,579 s each on 16 vCPUs (AMD EPYC, Intel Xeon).", "r²SCAN response to a field in VASP, 4 runs (99 to 102 atoms): 1,212 to 2,510 s each on 16 vCPUs (AMD EPYC, Intel Xeon).", "r²SCAN+rVV10 force constants in VASP, 4 runs (99 to 102 atoms): 917 to 1,096 s each on 16 vCPUs (AMD EPYC, Intel Xeon).", "r²SCAN+rVV10 elastic constants in VASP, 6 runs (99 to 102 atoms): 1,376 to 2,802 s each on 16 vCPUs (AMD EPYC, Intel Xeon).", "HSE06 levels in VASP, 4 runs (99 to 102 atoms): 227 to 376 s each on 16 vCPUs (AMD EPYC).", "r²SCAN optical spectrum in VASP, 4 runs (99 to 102 atoms): 839 to 1,146 s each on 16 vCPUs (AMD EPYC)."]}